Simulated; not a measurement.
{"formula": "YCuAl", "space_group": "P-62m", "property": "dilute substitutional solute", "of": {"solute": "Rh"}, "method": {"name": "r²SCAN supercell, relaxed in a fixed cell and corrected for its strain", "program": "dft", "known_error": "In pure non-magnetic metals, plain r²SCAN missed 22 measured heats of solution by 0.13 eV on average and up to 0.5, 32 changes of volume by 0.6 Å³ and up to 3.8, with transition metals' the worst, and 18 bindings with a vacancy by 0.07 eV and up to 0.2, and all three heats at saturation were 0.3 to 0.7 eV too high; no compound was checked."}, "notes": ["One atom of Rh took the place of one of Cu or Al or Y in a supercell of 54 atoms that repeats every 10.6 Å, and the atoms were relaxed in the fixed cell. Each of four unlike sites was calculated.", "An element's sites are numbered in the order in which the structure lists them."], "caution": "The crystal's structure or ground state is in some doubt; see the notes after the results.", "values": {"replaces": "Cu", "site": ["Cu", "2d", "1/3", "2/3", 0.5], "heat_of_solution_from_its_element_eV": -1.88, "chemical_potential_of_the_replaced_atom_for_that_heat_from_its_element_eV": -0.52, "heat_of_solution_at_saturation_eV": 0.04, "change_of_volume_Å3_per_solute_atom": -0.2}, "structure": {"cell": {"a": 7.034, "c": 3.995}, "sites": [["Y", "3f", 0.4147, 0, 0], ["Cu", "1a", 0, 0, 0], ["Cu", "2d", "1/3", "2/3", 0.5], ["Al", "3g", 0.7668, 0, 0.5]], "relaxed_in": "r²SCAN", "starting_structure": "a calculated one from the Materials Project"}, "ground_state": {"method": "r²SCAN", "program": "dft", "energy_above_hull_meV_per_atom": 0, "magnetic_order": "none"}, "notes_on_the_results": {"notes": ["Its heat of solution on Cu2 is −1.88 eV, counted from fcc Rh (space group Fm-3m), so dissolving it gives off heat. That is for the growth of the host that favours the solute most, with a chemical potential, counted from the element at 0 K, of −0.52 eV for Cu, in equilibrium with solid YAl from the Materials Project. The heat would be −1.59 eV on Cu1, −0.83 eV on Al and 1.09 eV on Y, in the growth that favours each. So those differences needn't be site preferences. The Rh prefers the site of Cu2 to that of Al by 1.21 eV where the host is grown poorest in Cu, the site of Cu2 to that of Al by 1.00 eV where it is poorest in Al, and the site of Cu2 to that of Al by 1.08 eV where it is poorest in Y. At saturation the heat on Cu2 is 0.04 eV, with chemical potentials, counted from the elements at 0 K, of −1.57 eV for Rh and −0.16 eV for Cu, in equilibrium with solid YRhAl (structure by analogy). That heat depends on how stable solid YRhAl really is, for which only a predicted structure was used. The higher the heat at saturation, the less dissolves.", "With the Rh on Cu2, relaxing moves the nearest atoms: 3 Al by 0.01 Å outwards; 6 Y by 0.04 Å inwards. The Rh stays on the site, and as nearest neighbours has 3 Al at 2.78 Å and 6 Y at 2.87 Å. By the cell's stress and the host's bulk modulus, each atom of Rh would hardly change the crystal's volume, by −0.2 Å³. The Rh has next to no moment.", "On Cu1 the Rh would change the volume by +2.8 Å³, and has 6 Al at 2.59 Å and 3 Y at 2.90 Å. On Al it would change the volume by −3.8 Å³, and has 4 Cu at 2.67 to 2.84 Å, 2 Al at 2.79 Å and 6 Y at 3.10 to 3.14 Å. On Y it would change the volume by −17.0 Å³, and has 5 Cu at 2.57 to 2.86 Å and 6 Al at 2.77 to 3.50 Å.", "No site between the atoms was calculated. Each cell was relaxed again after the Rh had been pushed 0.3 Å off its place, so that no symmetry could hold it. That gained no more than 0.02 eV. A lower form may still have been missed. Zero-point motion and the entropy of vibrations are left out.", "The remaining notes are on the crystal's structure and ground state.", "Learned potentials relaxed some other structures of this formula and put them higher, and DFT didn't calculate them, so one may still be lower."]}, "run_times": {"this_property": ["Choice of a supercell: 2 s on 16 vCPUs (AMD EPYC).", "r²SCAN single point, 11 runs: from 36 s (9 atoms, 1,050 k-points) to 3.2 min (54 atoms, 3×3×3 k-mesh, spin-polarised) on 16 vCPUs, summing to 16 min.", "r²SCAN relaxation in a fixed cell, 12 runs (54 atoms, 3×3×3 k-mesh): from 30 s (4 steps) to 81 s (6 steps) on 16 vCPUs (AMD EPYC), summing to 12 min.", "Together these used 7.4 vCPU-hours.", "Its runs, timed or not, include those on the perfect crystal, but not any shared ones behind its elements' energies and its competing phases."]}}